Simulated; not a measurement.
{"formula": "LaSeCl", "space_group": "Pnma", "property": "surface energy and band edges", "of": {"face": "(0 0 1)", "termination": "Cl, with La at 0.65 Å beneath it as cut"}, "method": {"name": "r²SCAN+rVV10 on a slab, with HSE06 for the band edges that are marked so", "program": "dft", "known_error": "In our tests on ten faces, ionisation energies were on average 0.4 eV off in HSE06 and 0.8 in r²SCAN, and up to 1.1 and 1.7 too low (MgO), and seven faces' affinities 0.3 and 0.4 eV off on average, and up to 0.9 and 1.2; the surface energy is untested."}, "notes": ["The cut breaks 12.1 La–Cl (2.94 Å) and 6.0 La–Se (3.15 Å) bonds per nm², for the two new faces together.", "The slab is bare and stoichiometric. A learned potential (PET-OMat) chose its cut and starting positions, from which r²SCAN+rVV10 relaxed it, with its middle held. A reconstruction may have been missed.", "The remaining notes are on the crystal's structure and ground state.", "The gap in r²SCAN+rVV10 is typically 20 to 30% too narrow, by our tests."], "values": {"surface_energy_J_per_m2": 0.78, "ionisation_energy_eV": 5.44, "electron_affinity_eV": 3.79, "ionisation_energy_hse06_eV": 5.73, "electron_affinity_hse06_eV": 3.64, "gap_at_face_eV": 1.65, "tensile_surface_stress_averaged_over_directions_N_per_m": 0.8, "outer_atoms_move_out_from_slab_middle_A": {"Cl": 0.14}}, "structure": {"cell": {"a": 7.606, "b": 4.347, "c": 9.101}, "sites": [["La", "4c", 0.2416, 0.25, 0.1312], ["Se", "4c", 0.0411, 0.25, 0.8282], ["Cl", "4c", 0.1345, 0.25, 0.44]], "relaxed_in": "r²SCAN+rVV10", "starting_structure": "a calculated one from the Materials Project", "slab": {"atoms": 36, "thickness_A": 27.3, "surface_cell": {"a": 4.35, "b": 7.61, "gamma": 90.0}}}, "ground_state": {"method": "r²SCAN+rVV10", "program": "dft", "energy_above_hull_meV_per_atom": 0, "magnetic_order": "none"}, "notes_on_the_results": {"notes": ["Another cut of this face gives 0.74 J/m²."]}, "run_times": {"this_property": ["The learned potential PET-OMat, first guess at the structure, which DFT may not use (12 atoms): 16 s on 4 vCPUs (Intel Xeon).", "The learned potential PET-OMat, screening and relaxations of candidate slabs, 3 runs (at most 128 atoms): from 42 s (1 face) to 4.1 min (13 faces) on 16 vCPUs (AMD EPYC), summing to 5.8 min.", "r²SCAN+rVV10 relaxation in a fixed cell, 8 runs (cell with vacuum): from 17 s (24 atoms, 8 k-points, 6 steps) to 56 s (24 atoms, 8 k-points, 8 steps) on 16 vCPUs (Intel Xeon), summing to 4.3 min.", "r²SCAN+rVV10 single point, 7 runs (cell with vacuum): from 15 s (24 atoms, 15 k-points) to 28 s (36 atoms, 15 k-points) on 16 vCPUs (Intel Xeon), summing to 2.4 min.", "r²SCAN+rVV10 single point, 8 runs: from 5 s (12 atoms, 45 k-points) to 16 s (24 atoms, 15 k-points, cell with vacuum) on 4 vCPUs (AMD EPYC), summing to 76 s.", "r²SCAN+rVV10 single point with band energies, 4 runs (36 atoms, cell with vacuum): from 41 s (15 k-points, bands at 21 k-points) to 88 s (15 k-points, bands at 26 k-points) on 16 vCPUs, summing to 4.0 min.", "r²SCAN+rVV10 single point with band energies, 2 runs (12 atoms, bands at 1 k-point): 5 s (32 k-points) and 6 s (45 k-points) on 4 vCPUs (AMD EPYC).", "HSE06 single point (12 atoms, 32 k-points): 17 s on 16 vCPUs (AMD EPYC).", "HSE06 single point, 4 runs (24 atoms, 6 k-points, cell with vacuum): 40 s to 1.8 min each on 16 vCPUs, summing to 4.4 min.", "Together these used 5.8 vCPU-hours.", "These runs were for 4 cuts of its faces together."]}}